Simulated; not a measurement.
{"formula": "La5Ru2Pd", "space_group": "I4/mcm", "property": "Mössbauer parameters", "of": {"nucleus": "99Ru"}, "method": {"name": "r²SCAN", "program": "dft", "known_error": "In our tests its isomer shifts missed 11 measured ones by 0.06 mm/s on average, of a range of 1.9."}, "notes": ["The parameters are for atoms at rest. Velocities are for the γ ray of 89.4 keV. The coupling is eQVzz, for the excited level's tabulated quadrupole moment Q of +231 mb (Stone, IAEA, INDC(NDS)-0833, 2021).", "The isomer shift is against Ru metal, from the density at the nucleus by a straight line that is fitted to the measured shifts of 11 sites. Four of those are complex ions, which we calculated in salts of our own choice. We haven't compared this nucleus's calculated couplings with measured ones."], "values": {"sites": {"Ru": {"isomer_shift_mm_per_s": 0.17, "quadrupole_coupling_mm_per_s": -0.35, "Vzz_1e21_V_per_m2": -4.49, "asymmetry": 0.36, "Vzz_axis": "at right angles to c (towards a neighbouring Ru)"}}}, "structure": {"cell": {"a": 7.859, "c": 13.977}, "sites": [["La", "4c", 0, 0, 0], ["La", "16l", 0.1674, 0.6674, 0.1345], ["Ru", "8h", 0.3588, 0.8588, 0], ["Pd", "4a", 0, 0, 0.25]], "relaxed_in": "r²SCAN", "starting_structure": "a calculated one from the Alexandria database"}, "ground_state": {"method": "r²SCAN", "program": "dft", "energy_above_hull_meV_per_atom": 44, "magnetic_order": "none"}, "notes_on_the_results": {"notes": ["By Löwdin's projections, Ru's d orbitals hold 7.51 electrons, and dxy + dx²−y² − (dxz + dyz)/2 − dz² is +0.07, with z along the axis of Vzz. These counts move charge from anions to cations, so they compare only between sites with like neighbours, and to about 0.03 electron. A positive imbalance makes Vzz more positive, but uneven p orbitals, which aren't counted, often outweigh it."]}, "run_times": {"this_property": ["r²SCAN single point with electric field gradients (16 atoms, 432 k-points): 20 s on 16 vCPUs (AMD EPYC).", "r²SCAN single point with electric field gradients (16 atoms, 200 k-points): 35 s on 4 vCPUs (AMD EPYC).", "r²SCAN single point (16 atoms, 200 k-points): 53 s on 4 vCPUs (AMD EPYC).", "Together these used 11 vCPU-minutes."]}}